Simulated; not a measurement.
{"formula": "YNi12B6", "space_group": "R-3m", "property": "plasma frequency and Fermi velocity", "method": {"name": "r²SCAN", "program": "The DFT code and BoltzTraP2 26.3.1", "known_error": "In our tests on 28 metals, its plasma frequencies missed the measured ones by 13% in the median and were mostly too high, most of all in the magnets Fe and FeSn, at 1.7 and 2.6 times the measured."}, "notes": ["BoltzTraP2 interpolated the bands from 1024 irreducible k-points. The sums over the Fermi surface are at 300 K, without spin–orbit coupling. The plasma frequency is Drude's, unscreened. All electrons are taken to have one mean free path λ, which isn't calculated. Correlations that make electrons heavier are left out."], "values": {"plasma_frequency_eV": 3.32, "rms_fermi_velocity_1e5_m_per_s": 3.01, "resistivity_times_mean_free_path_1e-16_ohm_m2": 13.9, "lowest_plasma_frequency_eV": 3.2, "highest_plasma_frequency_eV": 3.55, "resistivity_times_mean_free_path_along_best_axis_1e-16_ohm_m2": 12.4, "resistivity_times_mean_free_path_along_worst_axis_1e-16_ohm_m2": 14.8}, "structure": {"cell": {"a": 9.417, "c": 7.316}, "sites": [["Y", "3a", 0, 0, 0], ["Ni", "18g", 0.3695, 0, 0.5], ["Ni", "18h", 0.0889, 0.9111, 0.365], ["B", "18h", 0.1451, 0.8549, 0.6199]], "relaxed_in": "r²SCAN", "starting_structure": "a calculated one from the Materials Project"}, "ground_state": {"method": "r²SCAN", "program": "dft", "energy_above_hull_meV_per_atom": 0, "magnetic_order": "none"}, "notes_on_the_results": {"notes": ["The plasma frequency is 3.20 eV in the ab plane and 3.55 along c, with a root mean square of 3.32.", "The resistivity times λ is 14.8 × 10⁻¹⁶ Ω m² in the ab plane and 12.4 along c, with a harmonic mean of 13.9."]}, "run_times": {"this_property": ["r²SCAN single point with band energies, 8 runs (19 atoms, 275 k-points): from 9 s (bands at 55 k-points) to 36 s (bands at 512 k-points) on 16 vCPUs (AMD EPYC), summing to 3.0 min.", "BoltzTraP2, band interpolation and Boltzmann transport, 4 runs (19 atoms, 9 bands): from 4 s (55 irreducible k-points) to 10 s (1,024 irreducible k-points) on 4 vCPUs (AMD EPYC), summing to 22 s.", "Together these used 49 vCPU-minutes."]}}